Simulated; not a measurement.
{"formula": "CoNiAs4", "space_group": "P2/m", "property": "plasma frequency and Fermi velocity", "method": {"name": "r²SCAN", "program": "The DFT code and BoltzTraP2 26.3.1", "known_error": "In our tests on 28 metals, its plasma frequencies missed the measured ones by 13% in the median and were mostly too high, most of all in the magnets Fe and FeSn, at 1.7 and 2.6 times the measured."}, "notes": ["BoltzTraP2 interpolated the bands from 600 irreducible k-points. The sums over the Fermi surface are at 300 K, without spin–orbit coupling. The plasma frequency is Drude's, unscreened. All electrons are taken to have one mean free path λ, which isn't calculated. Correlations that make electrons heavier are left out.", "The remaining notes are on the crystal's structure and ground state.", "r²SCAN puts the magnetic metals Cr, Fe and Co too low in energy beside many of their compounds, so one that has been made can seem unstable, most of all where that element is among its competing phases."], "values": {"plasma_frequency_eV": 3.55, "rms_fermi_velocity_1e5_m_per_s": 6.18, "resistivity_times_mean_free_path_1e-16_ohm_m2": 24.7, "lowest_plasma_frequency_eV": 2.62, "highest_plasma_frequency_eV": 4.68, "resistivity_times_mean_free_path_along_best_axis_1e-16_ohm_m2": 14.7, "resistivity_times_mean_free_path_along_worst_axis_1e-16_ohm_m2": 43.3}, "structure": {"cell": {"a": 4.881, "b": 3.36, "c": 5.794, "beta": 90.1}, "sites": [["Co", "1a", 0, 0, 0], ["Ni", "1h", 0.5, 0.5, 0.5], ["As", "2m", 0.1927, 0, 0.3645], ["As", "2n", 0.3006, 0.5, 0.8715]], "relaxed_in": "r²SCAN", "starting_structure": "a calculated one from the Materials Project"}, "ground_state": {"method": "r²SCAN", "program": "dft", "energy_above_hull_meV_per_atom": 14, "magnetic_order": "none"}, "notes_on_the_results": {"notes": ["The plasma frequency is 4.68 eV along b, 3.02 at 20° from the normal to the bc plane and 2.62 at 20° from c, with a root mean square of 3.55. On their own k-mesh, these sums have 0.20 states per eV and atom at the Fermi level.", "The resistivity times λ is 14.7 × 10⁻¹⁶ Ω m² along b, 32.8 at 23° from the normal to the bc plane and 43.3 at 17° from [10−1], with a harmonic mean of 24.7."]}, "run_times": {"this_property": ["r²SCAN single point with band energies (6 atoms, 448 k-points, bands at 210 k-points): 22 s on 4 vCPUs (AMD EPYC).", "r²SCAN single point with band energies, 2 runs (6 atoms, 448 k-points): 10 s (bands at 600 k-points) and 10 s (bands at 320 k-points) on 16 vCPUs (AMD EPYC).", "BoltzTraP2, band interpolation and Boltzmann transport, 2 runs (6 atoms, 6 bands): 6 s (210 irreducible k-points) and 7 s (600 irreducible k-points) on 4 vCPUs (AMD EPYC).", "Together these used 7.7 vCPU-minutes."]}}